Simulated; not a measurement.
{"formula": "Hf3TiRu2", "space_group": "P4/mmm", "property": "Mössbauer parameters", "of": {"nucleus": "99Ru"}, "method": {"name": "r²SCAN", "program": "dft", "known_error": "In our tests its isomer shifts missed 11 measured ones by 0.06 mm/s on average, of a range of 1.9."}, "notes": ["The parameters are for atoms at rest. Velocities are for the γ ray of 89.4 keV. The coupling is eQVzz, for the excited level's tabulated quadrupole moment Q of +231 mb (Stone, IAEA, INDC(NDS)-0833, 2021).", "The hyperfine field rests on the calculated magnetic order, leaves out its orbital and dipolar parts, which can be as large, and isn't given as a value. In our tests on two oxides, with parallel spins, it was 0.9 and 2.9 times the measured one.", "The isomer shift is against Ru metal, from the density at the nucleus by a straight line that is fitted to the measured shifts of 11 sites. Four of those are complex ions, which we calculated in salts of our own choice. We haven't compared this nucleus's calculated couplings with measured ones.", "Spin–orbit coupling is left out, which can move the gradients at and beside Hf. In our tests it moved some heavy elements' by next to nothing, and Bi's in Bi₂Se₃ by over half.", "The gradients are those of the magnetic state, whose order, uneven filling of the orbitals or slight distortion can give a site a gradient or an asymmetry that the structure's symmetry forbids.", "The remaining notes are on the crystal's structure and ground state.", "r²SCAN can give a metal moments that are too large, or that the real one lacks, and can choose the wrong order."], "caution": "Some of these results are doubtful; see the notes after them.", "values": {"sites": {"Ru": {"isomer_shift_mm_per_s": -0.08, "quadrupole_coupling_mm_per_s": -0.2, "Vzz_1e21_V_per_m2": -2.53, "asymmetry": 0, "Vzz_axis": "along c", "contact_hyperfine_field_T": null}}}, "structure": {"cell": {"a": 3.247, "c": 10.168}, "sites": [["Hf", "1a", 0, 0, 0], ["Hf", "2g", 0, 0, 0.3164], ["Ti", "1d", 0.5, 0.5, 0.5], ["Ru", "2h", 0.5, 0.5, 0.1584]], "relaxed_in": "r²SCAN", "starting_structure": "a calculated one from the Alexandria database"}, "ground_state": {"method": "r²SCAN", "program": "dft", "energy_above_hull_meV_per_atom": 31, "magnetic_order": "antiferromagnetic"}, "notes_on_the_results": {"notes": ["At Ru, a coarser mesh of k-points changes the quadrupole coupling by 0.01 mm/s.", "At Ru the calculation gives a contact hyperfine field of size 9.1 T.", "By Löwdin's projections, Ru's d orbitals hold 7.42 electrons, and dxy + dx²−y² − (dxz + dyz)/2 − dz² is −0.01, with z along the axis of Vzz. These counts move charge from anions to cations, so they compare only between sites with like neighbours, and to about 0.03 electron. A positive imbalance makes Vzz more positive, but uneven p orbitals, which aren't counted, often outweigh it."]}, "run_times": {"this_property": ["r²SCAN single point with electric field gradients, 2 runs (12 atoms, spin-polarised): 34 s (512 k-points) and 52 s (1,125 k-points) on 16 vCPUs (AMD EPYC).", "r²SCAN single point (12 atoms, 512 k-points, spin-polarised): 41 s on 16 vCPUs (AMD EPYC).", "Together these used 34 vCPU-minutes."]}}